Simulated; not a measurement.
{"formula": "EuCu4Al8", "space_group": "I4/mmm", "property": "surface energy and work function", "of": {"face": "(1 0 1)", "terminations": ["Al, with Cu2Al2 at 0.67 Å beneath it as cut", "Al, with EuCu2Al2 at 1.23 Å beneath it as cut"]}, "method": {"name": "r²SCAN on a slab", "program": "dft", "known_error": "In our r²SCAN tests on four faces of Fe and Ni, work functions were 0.25 to 1.0 eV too low, and Fe's mean surface energy matched measurement; other magnets' are untested."}, "notes": ["The slab was started in the crystal's magnetic order, and no other was tried at the face.", "The surface stress is rough: in our test on one face of a metal, it went from 0.8 to 1.9 N/m with the mesh and the thickness.", "The moments are sizes, for each element's outermost atoms, however deep those lie. Each is within a sphere whose radius is about 0.4 of its atom's shortest bond, so a change in that bond at the face changes the value by that alone.", "The cut breaks 22.4 Al–Al (2.75 to 3.18 Å), 17.9 Cu–Al (2.56 to 2.69 Å), 11.2 Eu–Al (3.06 to 3.21 Å), 4.5 Cu–Cu (2.55 Å) and 4.5 Eu–Cu (3.36 Å) bonds per nm², for the two new faces together.", "The slab's two sides differ, so its energy and stress are their means, and any pair of numbers is in the order of the terminations.", "The slab is bare and stoichiometric. A learned potential (PET-OMat) chose its cut and starting positions, from which r²SCAN relaxed it, with its middle held. A reconstruction may have been missed, and no other thickness was tried.", "The remaining notes are on the crystal's structure and ground state.", "r²SCAN puts Eu's filled 4f levels too high, which narrows the gap of a compound of divalent Eu or closes it, and its volume can be 5% too small. It also binds trivalent Eu too weakly, by about 0.6 eV for each Eu atom beyond its usual error, in our test against measurement.", "r²SCAN can choose the wrong magnetic order in a metal."], "structure": {"cell": {"a": 8.793, "c": 5.109}, "sites": [["Eu", "2a", 0, 0, 0], ["Cu", "8f", 0.25, 0.25, 0.25], ["Al", "8i", 0.3482, 0, 0], ["Al", "8j", 0.2788, 0.5, 0]], "relaxed_in": "r²SCAN", "starting_structure": "a calculated one from the Materials Project", "slab": {"atoms": 78, "thickness_A": 13.3, "surface_cell": {"a": 8.79, "b": 10.17, "gamma": 90.0}}}, "values": {"mean_surface_energy_J_per_m2": 1.27, "work_function_eV": [4.39, 3.98], "mean_tensile_surface_stress_averaged_over_directions_N_per_m": 1.4, "outer_atoms_move_out_from_slab_middle_A": [{"Al": -0.24}, {"Al": -0.11}], "moment_within_spheres_of_topmost_atoms_μB": [{"Eu": 6.71}, {"Eu": 6.82}], "their_moment_within_spheres_in_the_crystal_μB": [{"Eu": 6.73}, {"Eu": 6.73}]}, "ground_state": {"method": "r²SCAN", "program": "dft", "energy_above_hull_meV_per_atom": 0, "magnetic_order": "antiferromagnetic"}, "notes_on_the_results": {"notes": ["Another cut of this face gives 1.31 J/m², as the mean of its two sides."]}, "run_times": {"this_property": ["The learned potential PET-OMat, first guess at the structure, which DFT may not use (26 atoms): 10 s on 4 vCPUs (AMD EPYC).", "The learned potential PET-OMat, screening and relaxations of candidate slabs, 4 runs: from 44 s (at most 96 atoms, 1 face) to 2.1 min (at most 155 atoms, 5 faces) on 16 vCPUs (Intel Xeon), summing to 5.2 min.", "r²SCAN relaxation in a fixed cell, 5 runs (spin-polarised, cell with vacuum): from 3.0 min (52 atoms, 24 k-points, 4 steps) to 8.4 min (78 atoms, 20 k-points, 4 steps) on 16 vCPUs (Intel Xeon), summing to 24 min.", "r²SCAN single point, 8 runs (spin-polarised): from 2.3 min (52 atoms, 55 k-points, cell with vacuum) to 15 min (78 atoms, 42 k-points, cell with vacuum) on 16 vCPUs (Intel Xeon), summing to 46 min.", "Together these used 20 vCPU-hours.", "These runs were for 5 cuts of its faces together."]}}